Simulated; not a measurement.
{"formula": "AmCm4O10", "space_group": "R-3m", "property": "band gap", "method": {"name": "HSE06, without phonons or spin–orbit coupling", "program": "dft"}, "notes": ["HSE06 exaggerates a metal's splitting of the spins, and can make a half-metal of one that really has no such gap, or no moments.", "The calculation keeps the crystal's symmetry, so it could miss a gap that needs orbitals or charges to order, or atoms to pair.", "The remaining notes are on the crystal's structure and ground state.", "Nearly all the compounds of Am and Cm from which the hull is built are copies of like elements' compounds, so a missing competing phase is likelier than usual.", "A partly filled 5f shell has several states in r²SCAN, and a calculation can end in one that is up to 0.1 eV per atom above the lowest, with another gap and another ranking of the magnetic orders. In our tests against measurement, r²SCAN bound trivalent americium too weakly, by about 0.8 eV for each Am atom, and tetravalent by 0.4. So it can make americium divalent where it really isn't.", "r²SCAN can give a metal moments that are too large, or that the real one lacks, and can choose the wrong order."], "caution": "Some of these results are doubtful; see the notes after them.", "structure": {"cell": {"a": 3.846, "c": 46.477}, "sites": [["Am", "3a", 0, 0, 0], ["Cm", "6c", 0, 0, 0.2003], ["Cm", "6c", 0, 0, 0.3995], ["O", "6c", 0, 0, 0.0469], ["O", "6c", 0, 0, 0.1498], ["O", "6c", 0, 0, 0.2512], ["O", "6c", 0, 0, 0.3477], ["O", "6c", 0, 0, 0.4496]], "relaxed_in": "r²SCAN", "starting_structure": "a guess, made by putting other elements into another crystal's structure, with its cell estimated from like compounds, by learned potentials and a fit to DFT's volumes"}, "values": {"band_gap_eV": 0.0, "gap_of_one_spin_eV": 5.43}, "ground_state": {"method": "r²SCAN", "program": "dft", "energy_above_hull_meV_per_atom": 3, "band_gap_eV": 0.0, "band_gap_with_spin_orbit_eV": 0.0, "magnetic_order": "ferromagnetic"}, "notes_on_the_results": {"notes": ["It is a half-metal in HSE06: the minority spin has a gap of 5.43 eV, with the Fermi level about 1.3 eV above the gap's lower edge.", "In r²SCAN it is a half-metal too.", "The remaining notes are on the crystal's structure and ground state.", "The ground state's moments on americium and curium are the spins alone, without the orbital moments that spin–orbit coupling brings. The real moments on americium and curium, and their order, may be quite different, or they may vanish.", "r²SCAN puts the filled 5f levels of americium and curium too high and the empty ones too low, which can close a gap, and then makes its magnetic order unreliable. Such salts are usually insulators, so the real crystal may well have a gap."], "on_the_method": {"known_error": "In our tests HSE06 and r²SCAN disagreed on which magnets are half-metals, as on Co₂MnSi and Co₂FeSi, and we have no test of one spin's gap against measurement."}}, "run_times": {"this_property": ["HSE06 single point with band energies, 4 runs (15 atoms, 100 k-points, bands at 13 k-points, spin-polarised): 9.2 min to 4.9 h each on 16 vCPUs, summing to 7.5 h.", "PBEsol+U single point, 3 runs (15 atoms, 16 k-points, spin-polarised): 14 to 19 s each on 4 vCPUs (Intel Xeon), summing to 47 s.", "PBEsol+U search for the lowest filling of the orbitals (15 atoms, 16 k-points, spin-polarised, light settings): 90 s on 4 vCPUs (Intel Xeon).", "Together these used 120 vCPU-hours."]}}